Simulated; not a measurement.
{"formula": "GeIrO4", "space_group": "Cmmm", "property": "altermagnetism and spin splitting", "method": {"name": "r²SCAN", "program": "dft", "known_error": "Its classing of a given order agreed with a second analysis for all 137 antiferromagnets in our tests, so it is as sure as the calculated order and structure."}, "notes": ["These values belong to the calculated collinear order, which may well not be the real one, and another order would have others.", "The values leave out spin–orbit coupling.", "The remaining notes are on the crystal's structure and ground state.", "Without a U, r²SCAN can turn an insulating oxide or halide with moments into a metal.", "The magnetic orders were compared without spin–orbit coupling, which is strong on Ir, and can change which is lowest.", "r²SCAN can give a metal moments that are too large, or that the real one lacks, and can choose the wrong order."], "caution": "The crystal's structure or ground state is in some doubt; see the notes after the results.", "values": {"is_altermagnet": false, "largest_spin_moment_within_a_sphere_μB": 0.36}, "structure": {"cell": {"a": 6.296, "b": 6.34, "c": 3.033}, "sites": [["Ge", "2a", 0, 0, 0], ["Ir", "2c", 0.5, 0, 0.5], ["O", "4g", 0.2986, 0, 0], ["O", "4j", 0, 0.1868, 0.5]], "relaxed_in": "r²SCAN", "starting_structure": "a calculated one from the Open Quantum Materials Database"}, "ground_state": {"method": "r²SCAN", "program": "dft", "energy_above_hull_meV_per_atom": 99, "magnetic_order": "antiferromagnetic", "kind_of_order_is_decided_in_this_method": false}, "notes_on_the_results": {"notes": ["In the calculated order, spins are parallel out to 3.03 Å, and opposed in half of the Ir–Ir pairs at 4.47 Å and in half at 5.40 Å. The real crystal's pattern can be another.", "It isn't an altermagnet, since a translation takes one spin's atoms to the other's, which makes the two spins' bands the same at every k-point. None of the orders that were searched is one.", "The remaining notes are on the crystal's structure and ground state.", "The magnetic order is undecided, since the lowest states are too close to rank with confidence.", "Spin–orbit coupling takes the ground state's density of states at the Fermi level from 0.24 to 0.31 per eV per atom."]}}